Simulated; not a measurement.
{"formula": "Rb2ZrCl2F4", "space_group": "C2/m", "property": "band gap", "method": {"name": "HSE06, without phonons or spin–orbit coupling, but for the values that name the coupling", "program": "dft"}, "notes": ["Coordinates of k are in the reciprocal axes of the conventional cell."], "values": {"band_gap_eV": 6.66, "gap_type": "direct", "valence_top_at": "Γ", "conduction_bottom_at": "Γ", "least_direct_gap_eV": 6.66, "band_gap_with_spin_orbit_eV": 6.64}, "structure": {"cell": {"a": 12.402, "b": 6.302, "c": 5.207, "beta": 93.78}, "sites": [["Rb", "4i", 0.3623, 0, 0.3505], ["Zr", "2a", 0, 0, 0], ["Cl", "4i", 0.1858, 0, 0.8244], ["F", "8j", 0.0478, 0.2309, 0.2443]], "relaxed_in": "r²SCAN", "starting_structure": "a calculated one from the Alexandria database"}, "ground_state": {"method": "r²SCAN", "program": "dft", "energy_above_hull_meV_per_atom": 40, "band_gap_eV": 5.62, "magnetic_order": "none"}, "notes_on_the_results": {"notes": ["The valence bands are as high at the zone-boundary point k = (0, 0, 0.5), to within 0.01 eV.", "The gap with spin–orbit coupling is HSE06's, less the 0.02 eV that the coupling takes from the gap in r²SCAN on this structure."], "on_the_method": {"known_error": "In our tests on 19 halides to which it gave over 6 eV, HSE06 was 2 eV narrower than the measured gap on average."}}, "run_times": {"this_property": ["HSE06 single point with band energies (9 atoms, 30 k-points, bands at 4 k-points): 5 s on 16 vCPUs (AMD EPYC).", "r²SCAN+SOC single point with band energies (9 atoms, 48 k-points, with a search for the band edges over many further k-points): 11 s on 16 vCPUs (Intel Xeon).", "Together these used 4.3 vCPU-minutes.", "Of these, the runs added for a study of the band edges with spin–orbit coupling (methods run: r²SCAN+SOC) used 2.9 vCPU-minutes.", "A calculation may also rest on runs that weren't added for it."]}}